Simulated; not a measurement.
{"formula": "FeNb3Se8S2", "space_group": "Pm", "property": "relaxed structure and formation energy", "method": {"name": "r²SCAN+rVV10", "program": "dft", "known_error": "On layered crystals in our tests, it missed measured formation enthalpies by 0.08 eV per atom and volumes by 1.9% on average. Its competing phases and elements may have used any of our builds. Put on one zero, their energies agreed within 0.13 meV per atom in nine of ten, but about one magnetic run in fifty ended in another state."}, "notes": ["The hull is built from a list of measured and predicted phases of these elements, in the same method. Most of those were relaxed by a learned potential and then loosely by DFT, which in a few left the potential's cell as it was.", "In our tests the cohesive energies of 22 transition metals missed by 0.4 eV per atom on average, and a compound carries its elements' errors in proportion.", "The states at the Fermi level are averaged over about 0.1 eV.", "A label such as Nb1 counts that element's sites, in the structure's order.", "Our list of phases has no other structure of this formula, so none was compared.", "Without a U, r²SCAN+rVV10 can turn an insulating sulfide or selenide with moments into a metal, as r²SCAN did GaV₄S₈ in our tests, though most such metals had no gap in HSE06 either.", "r²SCAN+rVV10 can give a metal moments that are too large, or that the real one lacks, and can choose the wrong order."], "caution": "Some of these results are doubtful; see the notes after them.", "structure": {"cell": {"a": 9.08, "b": 3.492, "c": 10.429, "beta": 115.46}, "sites": [["Fe", "1a", 0, 0, 0], ["Nb", "1a", 0.2799, 0, 0.5522], ["Nb", "1b", 0.0958, 0.5, 0.8281], ["Nb", "1b", 0.8216, 0.5, 0.2741], ["Se", "1a", 0.0405, 0, 0.2777], ["Se", "1a", 0.3168, 0, 0.8275], ["Se", "1a", 0.5823, 0, 0.1522], ["Se", "1a", 0.7106, 0, 0.4031], ["Se", "1b", 0.0609, 0.5, 0.5475], ["Se", "1b", 0.3876, 0.5, 0.4222], ["Se", "1b", 0.5228, 0.5, 0.673], ["Se", "1b", 0.7883, 0.5, 1.001], ["S", "1a", 0.8898, 0, 0.7491], ["S", "1b", 0.1962, 0.5, 0.0742]], "relaxed_in": "r²SCAN+rVV10", "before_relaxation": {"source": "a calculated one from the Materials Project", "space_group": "Pm", "cell": {"a": 9.42, "b": 3.501, "c": 10.113, "beta": 113.25}, "sites": [["Fe", "1a", 0, 0, 0], ["Nb", "1a", 0.2678, 0, 0.5337], ["Nb", "1b", 0.0863, 0.5, 0.8223], ["Nb", "1b", 0.8237, 0.5, 0.2607], ["Se", "1a", 0.0314, 0, 0.2541], ["Se", "1a", 0.301, 0, 0.8167], ["Se", "1a", 0.59, 0, 0.1406], ["Se", "1a", 0.7121, 0, 0.3942], ["Se", "1b", 0.0556, 0.5, 0.5326], ["Se", "1b", 0.381, 0.5, 0.4011], ["Se", "1b", 0.5007, 0.5, 0.6549], ["Se", "1b", 0.8102, 0.5, 0.987], ["S", "1a", 0.8912, 0, 0.7559], ["S", "1b", 0.1757, 0.5, 0.0695]]}}, "values": {"formation_energy_eV_per_atom": -0.775, "energy_above_hull_meV_per_atom": 27, "cohesive_energy_eV_per_atom": 4.56, "band_gap_eV": 0.0, "states_at_fermi_level_per_eV_per_atom": 0.3, "unenhanced_sommerfeld_coefficient_mJ_per_K2_per_mol_of_atoms": 0.71, "density_g_per_cm3": 5.73, "volume_Å3_per_atom": 21.32, "magnetic_order": "antiferromagnetic", "kind_of_order_is_decided_in_this_method": false, "net_moment_μB_per_formula_unit": 0.0, "dimensions_of_bonding": 2, "is_polar": true, "nearest_neighbours_Å": {"Nb–S": 2.33, "Se–Se": 2.36, "Fe–S": 2.37, "Fe–Se": 2.6, "Nb–Se": 2.63}, "neighbours": {"Fe": "3 S at 2.37 Å, 3 Se (2 at 2.60 and 1 at 2.76 Å) and 2 Nb at 2.89 Å [FeS₃Se₃ octahedron, angles 76 to 105°]", "Nb1 and Nb3": "8 Se at 2.63 to 2.75 Å", "Nb2": "3 S (1 at 2.33 and 2 at 2.43 Å), 3 Se (2 at 2.66 and 1 at 2.80 Å) and 2 Fe at 2.89 Å [NbS₃Se₃ octahedron, angles 75 to 105°]", "Se1": "3 Nb (2 at 2.63 and 1 at 2.75 Å) and 1 Fe at 2.76 Å", "Se2": "3 Nb (2 at 2.66 and 1 at 2.74 Å)", "Se3, Se4, Se6 and Se7": "1 Se at 2.36 Å and 2 Nb at 2.64 to 2.67 Å", "Se5": "4 Nb (2 at 2.63, 1 at 2.74 and 1 at 2.80 Å)", "Se8": "2 Fe at 2.60 Å and 1 Nb at 2.73 Å", "S1": "1 Fe at 2.37 Å and 2 Nb at 2.43 Å", "S2": "1 Nb at 2.33 Å and 2 Fe at 2.37 Å"}, "shortest_distances_of_other_pairs_Å": {"Fe–Fe": 3.49, "Nb–Nb": 3.49}, "lowest_mixture_of_other_formulas": [{"formula": "NbSe3", "space_group": "P2_1/m", "share_of_atoms": 0.667, "formation_energy_eV_per_atom": -0.801, "structure_is_from": "the Materials Project"}, {"formula": "FeNb4S8", "space_group": "P6_3/mmc", "share_of_atoms": 0.155, "formation_energy_eV_per_atom": -1.234, "structure_is_from": "the Materials Project"}, {"formula": "FeSe2", "space_group": "Pnnm", "share_of_atoms": 0.107, "formation_energy_eV_per_atom": -0.341, "structure_is_from": "the Materials Project"}, {"formula": "FeS2", "space_group": "Pnnm", "share_of_atoms": 0.071, "formation_energy_eV_per_atom": -0.57, "structure_is_from": "the Materials Project"}], "energy_above_that_mixture_meV_per_atom": 27}, "notes_on_the_results": {"notes": ["DFT reaches this structure both by itself and after a learned potential has taken the relaxation's first steps. No distortion of lower symmetry was looked for, except any that an order of spins or orbitals brings, so the crystal may be unstable against one.", "Through its 3 Se and 3 S, Fe shares edges with 2 Fe and 4 Nb, and a corner with 1 Nb. Through its 8 Se, Nb1 shares faces with 2 Nb, edges with 4 Nb, and a corner with 1 Fe. Through its 3 Se and 3 S, Nb2 shares edges with 2 Fe and 4 Nb, and a corner with 1 Nb (Nb–Se–Nb 140°). Through its 8 Se, Nb3 shares faces with 2 Nb, edges with 2 Fe and 2 Nb, and a corner with 1 Nb.", "The strongest bonds, judged by their lengths, form layers, and the shortest contact between those is Se–Se at 3.20 Å.", "The formation energy is relative to ferromagnetic bcc Fe, bcc Nb, trigonal Se and orthorhombic S₈.", "The FeS₂ in the mixture lies 7 meV per atom below its usual form, which is in space group Pa-3 (COD 7700358).", "The magnetic order is undecided, since the lowest states are too close to rank with confidence."]}, "run_times": {"relaxation_and_ground_state": ["The learned potential PET-OMat, first guess at the structure, which DFT may not use (14 atoms): 9 s on 4 vCPUs (Intel Xeon).", "r²SCAN+rVV10 single point, 2 runs (14 atoms, spin-polarised): 27 s (36 k-points) and 33 s (40 k-points) on 4 vCPUs.", "r²SCAN+rVV10 single point, 45 runs (light settings): from 8 s (14 atoms, 200 k-points) to 3.7 min (56 atoms, 48 k-points, spin-polarised) on 16 vCPUs, summing to 34 min.", "r²SCAN+rVV10 relaxation (14 atoms, 140 k-points, spin-polarised, 9 steps): 9 s on one H100 GPU.", "r²SCAN+rVV10 relaxation, 22 runs: from 19 s (14 atoms, 280 k-points, 2 steps) to 5.0 min (28 atoms, 60 k-points, spin-polarised, 14 steps) on 16 vCPUs, summing to 47 min.", "r²SCAN+rVV10 relaxation, 4 runs (14 atoms): from 57 s (140 k-points, 2 steps) to 2.9 min (60 k-points, spin-polarised, 5 steps) on 4 vCPUs, summing to 7.7 min.", "r²SCAN+rVV10 single point, 2 runs (14 atoms, spin-polarised, light settings): 51 s (140 k-points) and 60 s (144 k-points) on 16 vCPUs (AMD EPYC).", "r²SCAN+rVV10 single point with band energies (28 atoms, 140 k-points, bands at 140 k-points, spin-polarised): 3.5 min on 16 vCPUs (AMD EPYC).", "Together these used 23 vCPU-hours and 9 s of an H100."]}}